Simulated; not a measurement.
{"formula": "Ag2Mn3Cl8", "space_group": "R-3m", "property": "magnetic ground state among collinear orders", "method": {"name": "r²SCAN+U (U = 1.7 eV on Mn)", "program": "dft", "known_error": "On oxides and halides with a U in our tests, it told rightly whether a magnet has a net moment or is an antiferromagnet in 158 of 184, missed measured ordered moments by 0.3 μB on average, and gave an order to 10 of 11 that really have none. Its competing phases and elements may have used any of our builds. Put on one zero, their energies agreed within 0.13 meV per atom in nine of ten, but about one magnetic run in fifty ended in another state."}, "notes": ["The moments are spins alone, and a site's is that within a sphere whose radius is about 0.4 of its atom's shortest bond.", "A label such as Cl1 counts that element's sites, in the structure's order.", "In our tests on five chlorides and bromides, the gap in r²SCAN with a U was up to 1.5 eV too narrow."], "caution": "Some of these results are doubtful; see the notes after them.", "structure": {"cell": {"a": 7.419, "c": 19.314}, "sites": [["Ag", "6c", 0, 0, 0.342], ["Mn", "9d", 0.5, 0, 0.5], ["Cl", "6c", 0, 0, 0.0946], ["Cl", "18h", 0.1596, 0.8404, 0.2415]], "relaxed_in": "r²SCAN+U (U = 1.7 eV on Mn)", "starting_structure": "a calculated one, made by putting other elements into a structure from the Materials Project or the Crystallography Open Database and relaxing it with the learned potential PET-OMat"}, "values": {"magnetic_order": "antiferromagnetic", "kind_of_order_is_decided_in_this_method": true, "net_moment_μB_per_formula_unit": 0.0, "site_moments_μB": {"Mn": [4.51, -4.51], "Cl1": [0.07, -0.07], "Cl2": [0.05, -0.05]}, "list_of_orders": [{"order": "the ground state's order (spins opposed in none of the Mn–Mn pairs at 3.71 Å, none at 6.43 Å and all at 6.78 Å)", "energy_meV_per_magnetic_atom": -0.6}, {"order": "parallel spins", "energy_meV_per_magnetic_atom": 0}, {"order": "spins opposed in 1/3 of the Mn–Mn pairs at 3.71 Å, 2/3 at 6.43 Å and 1/3 at 6.78 Å", "energy_meV_per_magnetic_atom": 0.1}, {"order": "spins opposed in 2/3 of the Mn–Mn pairs at 3.71 Å, 1/3 at 6.43 Å and 2/3 at 6.78 Å", "energy_meV_per_magnetic_atom": 1.1}]}, "ground_state": {"method": "r²SCAN+U", "program": "dft", "energy_above_hull_meV_per_atom": 10}, "notes_on_the_results": {"notes": ["By their coarse meshes of k-points, the list's energies can be several meV off.", "Spins are parallel out to 6.43 Å, and opposed in all of the Mn–Mn pairs at 6.78 Å and in none at 7.42 Å. The spins form alternating (001) layers, 6.4 Å apart.", "This is the lowest state found from seven collinear starts. The list's distances and energies, per Mn, are from rougher runs with fewer k-points, on the structure relaxed from parallel spins. With the full k-points, and relaxed only where that promised a gain, this state lies 0.6 meV per Mn below parallel spins. Relaxing this order promised next to no gain, so its structure is the one to which the parallel start relaxed. The list leaves out further states, from +1.2 up."]}}